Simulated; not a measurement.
{"formula": "La3Zn2Sb3O14", "space_group": "R-3m", "property": "relaxed structure and formation energy", "method": {"name": "r²SCAN", "program": "dft", "known_error": "On oxides and halides in our tests, it missed measured formation enthalpies by 0.07 eV per atom and volumes by 1% on average. Its competing phases and elements may have used one too. Put on one zero, their energies agreed within 0.13 meV per atom in nine of ten, but about one magnetic run in fifty ended in another state."}, "notes": ["A learned potential took the relaxation's first steps, and DFT finished it. No distortion of lower symmetry was looked for, except any that an order of spins or orbitals brings, so the crystal may be unstable against one.", "The values with spin–orbit coupling rest on a further run, with no atom moved. All the others leave it out.", "The hull is built from a list of measured and predicted phases of these elements, in the same method. Most of those were relaxed by a learned potential and then loosely by DFT, which in a few left the potential's cell as it was.", "A label such as Zn1 counts that element's sites, in the structure's order.", "Our list of phases has no other structure of this formula, so none was compared.", "The gap in r²SCAN is typically 20 to 30% too narrow, by our tests."], "values": {"formation_energy_eV_per_atom": -2.415, "energy_above_hull_meV_per_atom": 0, "cohesive_energy_eV_per_atom": 5.24, "band_gap_eV": 2.95, "gap_is_direct": true, "least_direct_gap_eV": 2.95, "density_g_per_cm3": 6.54, "volume_Å3_per_atom": 13.13, "magnetic_order": "none", "formation_energy_with_spin_orbit_eV_per_atom": -2.41, "band_gap_with_spin_orbit_eV": 2.95, "least_direct_gap_with_spin_orbit_eV": 2.95, "dimensions_of_bonding": 3, "is_polar": false, "nearest_neighbours_Å": {"Zn–O": 1.88, "Sb–O": 1.94, "La–O": 2.42}, "neighbours": {"La": "8 O (2 at 2.42, 4 at 2.55 and 2 at 2.61 Å)", "Zn1": "8 O (2 at 1.88 and 6 at 2.69 Å, the nearest two 180° apart)", "Zn2": "6 O at 2.14 Å [ZnO₆ octahedron, angles 80 to 100°]", "Sb": "6 O (2 at 1.94 and 4 at 2.01 Å) [SbO₆ octahedron, angles 86 to 94°]", "O1": "1 Zn at 1.88 Å and 3 La at 2.42 Å", "O2": "2 Sb at 2.01 Å (139° apart), 1 La at 2.61 Å and 1 Zn at 2.69 Å", "O3": "1 Sb at 1.94 Å, 1 Zn at 2.14 Å (Sb–O–Zn 127°) and 2 La at 2.55 Å"}, "shortest_distances_of_other_pairs_Å": {"La–Zn": 3.65, "La–Sb": 3.65, "Zn–Sb": 3.65, "La–La": 3.77, "Sb–Sb": 3.77}, "lowest_mixture_of_other_formulas": [{"formula": "LaSbO4", "space_group": "P2_1/c", "share_of_atoms": 0.818, "formation_energy_eV_per_atom": -2.58, "structure_is_from": "the Materials Project"}, {"formula": "ZnO", "space_group": "P6_3mc", "share_of_atoms": 0.182, "formation_energy_eV_per_atom": -1.636, "structure_is_from": "the Materials Project"}], "energy_above_that_mixture_meV_per_atom": -6}, "structure": {"cell": {"a": 7.55, "c": 17.551}, "sites": [["La", "9d", 0.5, 0, 0.5], ["Zn", "3a", 0, 0, 0], ["Zn", "3b", 0, 0, 0.5], ["Sb", "9e", 0.5, 0, 0], ["O", "6c", 0, 0, 0.1073], ["O", "18h", 0.1296, 0.8704, 0.6871], ["O", "18h", 0.1442, 0.8558, 0.4428]], "relaxed_in": "r²SCAN", "before_relaxation": {"source": "a guess, made by putting other elements into another crystal's structure, and relaxing or resizing it with learned potentials", "space_group": "R-3m", "cell": {"a": 7.541, "c": 17.58}, "sites": [["La", "9d", 0.5, 0, 0.5], ["Zn", "3a", 0, 0, 0], ["Zn", "3b", 0, 0, 0.5], ["Sb", "9e", 0.5, 0, 0], ["O", "6c", 0, 0, 0.1069], ["O", "18h", 0.1302, 0.8698, 0.6874], ["O", "18h", 0.1436, 0.8564, 0.4427]]}}, "notes_on_the_results": {"notes": ["Through its 8 O, La shares edges with 4 La, 4 Zn and 4 Sb. Through its 8 O, Zn1 shares edges with 6 La and 6 Sb. Through its 6 O, Zn2 shares edges with 6 La, and corners with 6 Sb. Through its 6 O, Sb shares edges with 4 La and 2 Zn, and corners with 2 Zn and 4 Sb (Sb–O–Sb 139°).", "The formation energy is relative to double hcp La, hcp Zn, rhombohedral Sb and O₂ molecules.", "The relaxed crystal is itself among the listed phases, one built by analogy with a form of La₃Mg₂Sb₃O₁₄.", "No moments survive from a start with parallel spins.", "The band gap is direct, at Γ."]}, "run_times": {"relaxation_and_ground_state": ["The learned potential PET-MAD, first guess at the structure, which DFT may not use (22 atoms): 16 s on 4 vCPUs (AMD EPYC).", "r²SCAN single point, 3 runs (22 atoms): from 9 s (3×3×3 k-mesh) to 16 s (5×5×5 k-mesh) on 4 vCPUs (AMD EPYC), summing to 40 s.", "r²SCAN relaxation (22 atoms, 50 k-points, 5 steps): 9 s on 16 vCPUs (AMD EPYC).", "r²SCAN single point with band energies (22 atoms, 50 k-points, bands at 32 k-points): 6 s on 16 vCPUs (AMD EPYC).", "r²SCAN single point with band energies (22 atoms, 50 k-points, bands at 3 k-points): 8 s on 4 vCPUs (AMD EPYC).", "r²SCAN+SOC single point with band energies (22 atoms, 3×3×3 k-mesh, bands at 8 k-points): 19 s on 16 vCPUs (AMD EPYC).", "Together these used 13 vCPU-minutes."]}}